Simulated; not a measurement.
{"formula": "Al4C3", "space_group": "R-3m", "property": "band gap's change with temperature", "method": {"name": "the non-adiabatic theory of Allen, Heine and Cardona, with r²SCAN's electrons and harmonic phonons from displaced atoms in a supercell, and a learned potential's thermal expansion", "program": "VASP 6.6.1, with our DFT code for the Born charges, the electronic permittivity and the expansion's effect on the gap; UPET 0.3.1 for the learned potentials; phonopy 4.13.0 to test the phonons; and our own scripts for the force constants, the longest polar waves, Fröhlich's estimate and the expansion", "known_error": "In our tests on tetrahedral group IV, III–V and II–VI semiconductors, 12 slopes near 300 K were typically 12% off measurement, mostly too gentle, and 15 zero-point shifts 40% off (most against the values in Miglio et al., arXiv:2011.12765), mostly too large in size, but other crystals may err far more: in LiH the method missed nearly all of the gap's measured fall from 0 to 300 K."}, "notes": ["Each shift, and each change of the cell, is from the static crystal, whose atoms are at rest. A band edge's shift is positive upward in energy. The edges' wave vectors are the ground state's, and a real or warm crystal may order its valleys otherwise. Excitons, spin–orbit coupling and the phonons' anharmonicity are left out.", "The thermal expansion is by the quasi-harmonic approximation to first order, in the learned potential PET-OMAD, on a structure that the potential relaxed and DFT didn't. Its strains are put on the cell that is given, and DFT gives their effect on the gap.", "Such potentials' expansions are typically 10 to 20% off measurement, and sometimes far more, and they often err on which axis expands more.", "The phonons were calculated in one supercell, of 189 atoms and with one wave vector for its electrons, and interpolated to a mesh of 24×24×24, with a correction for longer polar waves.", "A broadening of the levels by 20 meV leaves the polar phonons' part of the slope unsure by about 20%, and usually too steep.", "Fröhlich's binding, αħω, is what the field of the polar phonons alone would give a carrier at its band edge, and is only for comparison. Its mass is the square of the mean of √m over directions and over the edge's bands, a polar phonon's energy from the edge.", "A band edge's k is in the reciprocal vectors of the cell that is given.", "The gap at 300 K is the ground state's gap plus the shift, so it has that gap's error.", "The remaining notes are on the crystal's structure and ground state.", "The gap in r²SCAN is typically 20 to 30% too narrow, by our tests."], "values": {"slope_at_300_K_meV_per_K": -0.36, "zero_point_shift_meV": -245, "shift_at_300_K_meV": -301, "change_from_0_to_300_K_meV": -56, "band_gap_at_300_K_in_r²SCAN_eV": 1.4, "by_vibrations_at_a_fixed_lattice": {"slope_at_300_K_meV_per_K": -0.37, "zero_point_shift_meV": -247, "shift_at_300_K_meV": -303}, "by_thermal_expansion": {"slope_at_300_K_meV_per_K": 0.0, "zero_point_shift_meV": 2, "shift_at_300_K_meV": 2}, "valence_edge_at_a_fixed_lattice": {"at": "Γ", "slope_at_300_K_meV_per_K": 0.17, "zero_point_shift_meV": 128, "shift_at_300_K_meV": 155}, "conduction_edge_at_a_fixed_lattice": {"at": "the zone-boundary point k = (0.5, 0, 0.5)", "slope_at_300_K_meV_per_K": -0.2, "zero_point_shift_meV": -119, "shift_at_300_K_meV": -148}, "frohlich_coupling": {"hole": 1.2, "electron": 0.61}, "frohlich_binding_meV": {"hole": 108, "electron": 53}, "frohlich_mass_m_e": {"hole": 1.7, "electron": 0.41}, "mean_electronic_permittivity": 7.2, "mean_static_permittivity": 15.8, "mean_polar_phonon_meV": 87, "mean_phonon_meV": 59, "rms_displacement_along_one_axis_pm": {"C": {"0 K": 5.1, "300 K": 6.3}, "Al": {"0 K": 4.6, "300 K": 6.4}}, "volume_change_in_a_learned_potential_percent": {"0 K": 0.92, "300 K": 1.17}, "axes_change_at_300_K_in_a_learned_potential_percent": {"a": 0.37, "c": 0.42}}, "measured": ["The measured band gap is about 2.3 eV, at an unstated temperature, by optical absorption, on a single crystal, taken here to be of the form with space group R-3m (Kioseoglou et al., Physica Status Solidi (b), 2019).", "A measured gap includes the effects of vibrations and of spin–orbit coupling, which usually narrow it, and an optical one is lower again by the exciton's binding. Where the gap is indirect, a value that isn't said to be direct or indirect may be the lowest direct gap.", "Measured: band gap 2.3 eV (single crystal, optical absorption)."], "structure": {"cell": {"a": 3.337, "c": 24.948}, "sites": [["Al", "6c", 0, 0, 0.1301], ["Al", "6c", 0, 0, 0.2935], ["C", "3a", 0, 0, 0], ["C", "6c", 0, 0, 0.2168]], "relaxed_in": "r²SCAN", "starting_structure": "a measured one from the Crystallography Open Database"}, "ground_state": {"method": "r²SCAN", "program": "our DFT code", "energy_above_hull_meV_per_atom": 0, "band_gap_eV": 1.7, "magnetic_order": "none"}, "notes_on_the_results": {"notes": ["A second learned potential, PET-MAD, gives its own expansion, likewise of a structure that it relaxed, which moves the gap by +2 meV at 0 K and +2 meV at 300 K, with a slope of +0.002 meV/K.", "Halving that mesh moves the shifts at 0 and 300 K by 21 and 18 meV, and the slope by 0.03 meV/K.", "In VASP's runs for the vibrations, the gap between the wave vectors of the ground state's edges is 1.69 eV before any shift."]}, "run_times": {"this_property": ["Our DFT code, r²SCAN single point, 8 runs (7 atoms): from 1 s (256 k-points) to 4 s (578 k-points) on 4 vCPUs (AMD EPYC), summing to 23 s.", "Our DFT code, r²SCAN DFPT permittivity and Born charges with their ground state (7 atoms, 256 k-points, 256-point k-mesh for the field's response in a reduced basis): 16 s on 16 vCPUs (AMD EPYC).", "The learned potential PET-OMAD, relaxation, and quasi-harmonic phonons in supercells (7-atom unit cell): 2.3 min on 4 vCPUs (AMD EPYC).", "Our DFT code, r²SCAN single point with band energies, 10 runs (7 atoms, 121 k-points): from 1 s to 2 s (both of those: bands at 6 k-points) on 4 vCPUs, summing to 19 s.", "The learned potential PET-MAD, relaxation, and quasi-harmonic phonons in supercells (7-atom unit cell): 2.2 min on 4 vCPUs (AMD EPYC)."]}}